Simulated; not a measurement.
{"formula": "CsK2Hg2Br7", "space_group": "I4/mmm", "property": "electric field gradients and quadrupole couplings", "method": {"name": "r²SCAN+rVV10", "program": "dft", "known_error": "These runs use's own PAW data, which differ from the ground state's."}, "notes": ["The gradients are for atoms at rest. Vzz is the tensor's principal value of largest size. A coupling is the size of eQVzz/h, for the isotope's tabulated quadrupole moment Q (Stone, IAEA, INDC(NDS)-0833, 2021). A site's number counts its element's sites in the structure's order.", "Spin–orbit coupling is left out, which can move the gradients at and beside Hg. In our tests it moved some heavy elements' by next to nothing, and Bi's in Bi₂Se₃ by over half.", "We haven't compared a gradient at Hg with measurement, so the known error doesn't cover it."], "caution": "The crystal's structure or ground state is in some doubt; see the notes after the results.", "structure": {"cell": {"a": 5.563, "c": 26.913}, "sites": [["Cs", "2a", 0, 0, 0], ["K", "4e", 0, 0, 0.176], ["Hg", "4e", 0, 0, 0.3952], ["Br", "2b", 0, 0, 0.5], ["Br", "4e", 0, 0, 0.2953], ["Br", "8g", 0, 0.5, 0.0999]], "relaxed_in": "r²SCAN+rVV10", "starting_structure": "a calculated one from the Alexandria database"}, "values": {"sites": {"Cs": {"Vzz_1e21_V_per_m2": 1.52, "asymmetry": 0.0, "isotope": "133Cs", "quadrupole_coupling_size_MHz": 0.126, "highest_NQR_line_MHz": 0.027}, "K": {"Vzz_1e21_V_per_m2": -0.69, "asymmetry": 0.0, "isotope": "39K", "quadrupole_coupling_size_MHz": 1.0, "highest_NQR_line_MHz": 0.501}, "Hg": {"Vzz_1e21_V_per_m2": -6.97, "asymmetry": 0.0, "Vzz_axis": "along c (towards a neighbouring Br)", "isotope": "201Hg", "quadrupole_coupling_size_MHz": 65.2, "highest_NQR_line_MHz": 32.6}, "Br1": {"Vzz_1e21_V_per_m2": 35.2, "asymmetry": 0.0, "isotope": "79Br", "quadrupole_coupling_size_MHz": 263, "highest_NQR_line_MHz": 131}, "Br2": {"Vzz_1e21_V_per_m2": 27.9, "asymmetry": 0.0, "isotope": "79Br", "quadrupole_coupling_size_MHz": 208, "highest_NQR_line_MHz": 104}, "Br3": {"Vzz_1e21_V_per_m2": 30.6, "asymmetry": 0.14, "isotope": "79Br", "quadrupole_coupling_size_MHz": 228, "highest_NQR_line_MHz": 114}}}, "ground_state": {"method": "r²SCAN+rVV10", "program": "dft", "energy_above_hull_meV_per_atom": 43, "magnetic_order": "none"}, "notes_on_the_results": {"notes": ["The remaining notes are on the crystal's structure and ground state.", "The crystal's relaxation began in space group C2/m with 12 atoms in the primitive cell, and ended within 0.03 Å of the higher symmetry of space group I4/mmm.", "In r²SCAN+rVV10, a gap as narrow as this crystal's is often half the real one, or less."]}, "run_times": {"this_property": ["r²SCAN+rVV10 single point with electric field gradients (12 atoms, 120 k-points): 20 s on 4 vCPUs (Intel Xeon)."]}}